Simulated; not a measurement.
{"formula": "Ni3VSe2S2", "space_group": "Cmm2", "property": "Bader charges", "method": {"name": "r²SCAN, with Bader's analysis of the density", "program": "our DFT code", "known_error": "In our tests on over 100 crystals, our DFT code's and VASP's mean charges of an element differed by 0.01 e in the median, and by about 0.3 e at most, in perchlorates, where our DFT code's match a calculation with all the electrons."}, "notes": ["A Bader charge is not an oxidation state: in a salt it's usually smaller, and in an alloy it also counts how the atoms share the space.", "Our own script averages the atoms' charges, and gives any maximum of the density on a bond between two like atoms of a non-metal or metalloid to those atoms.", "Electrons between the atoms, as in an electride, count as an atom's unless the density has a maximum there.", "The remaining notes are on the crystal's structure and ground state.", "Without a U, r²SCAN can turn an insulating sulfide or selenide with moments into a metal, as r²SCAN did GaV₄S₈ in our tests, though most such metals had no gap in HSE06 either.", "r²SCAN can give a metal moments that are too large, or that the real one lacks, and can choose the wrong order."], "structure": {"cell": {"a": 7.618, "b": 7.479, "c": 5.331}, "sites": [["Ni", "2a", 0, 0, 0], ["Ni", "4c", 0.25, 0.25, 0.4758], ["V", "2a", 0, 0, 0.4919], ["Se", "4e", 0, 0.2566, 0.741], ["S", "4d", 0.2342, 0, 0.2506]], "relaxed_in": "r²SCAN", "starting_structure": "a calculated one from the Open Quantum Materials Database"}, "values": {"mean_charges_e": {"Ni": 0.43, "V": 1.35, "Se": -0.57, "S": -0.75}, "mean_basin_volumes_Å3": {"Ni": 13.3, "V": 9.4, "Se": 27.2, "S": 24.0}}, "ground_state": {"method": "r²SCAN", "program": "our DFT code", "energy_above_hull_meV_per_atom": 21, "magnetic_order": "ferromagnetic"}, "run_times": {"this_property": ["Our DFT code, r²SCAN single point with Bader charges (8 atoms, 600 k-points, spin-polarised): 62 s on 16 vCPUs (AMD EPYC)."]}}